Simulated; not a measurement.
{"molecule": "In(dmp)", "what": "The cross section and rate for the ionisation of (3-dimethylaminopropyl)indium by electrons, with its polarisability, in the gas", "formula": "C5H12InN", "ligands": {"dmp": "3-dimethylaminopropyl"}, "about": "Each species is calculated as one molecule in vacuum, in its lowest form found. Molecules are chosen to fill series, and some have never been made.", "series": ["The ions of InX, in the gas", "The ions of InMeₙ(dmp), in the gas"], "method": {"structure": "The lowest form found of the neutral, a singlet, from starts that the learned potential OrbMol-v2 proposed. It was relaxed in ωB97X-D3(BJ), in PySCF.", "cross_section": "The binary-encounter-Bethe (BEB) model of Kim and Rudd (Phys. Rev. A 50, 3954), a formula with no fitted constant, on the binding and kinetic energies of Hartree–Fock orbitals from PySCF 2.15.1. Those are in def2-TZVP. The level with the largest share (97%) of the orbital that ωB97X-D3(BJ)'s ion lacks is moved to ωB97M-V's vertical ionisation energy, as is any that lies above that, and the others keep Hartree–Fock's energies, which are often too deep. The rates depend strongly on those levels, so they're rougher than the peak. It's the total over all the ions that a collision gives, but leaves out excitation followed by autoionisation. Orbitals of like energies are listed together. Atoms beyond Ne have that basis uncontracted, and SBKJC core potentials, after Huo and Kim (Chem. Phys. Lett. 319, 576). Ionisation from those cores is left out.", "on_G₀W₀'s_levels": "The same sum, on ωB97X-D3(BJ)'s orbitals in that basis, with their binding energies from PySCF's G₀W₀ (density-fitted, by analytic continuation), and with no level moved. Each estimates a band of the photoelectron spectrum, without spin–orbit coupling, though beyond about 20 eV a real band often breaks up into satellites. Levels that DFT puts deeper than 40 eV only keep DFT's energies, and are marked so. A level's make-up is Löwdin's, in the free atoms' orbitals.", "dipole_and_polarisability": "ωB97M-V without its VV10 term, in PySCF, with all electrons in x2c-TZVPPall and diffuse functions. The polarisability is the electronic part alone, from the dipole in small static fields."}, "checks_against_measurements": ["On 13 measured peak cross sections of main-group molecules (etchants, CO2 and halides of Si, Ga, Ge and Sn), BEB on Hartree–Fock's levels is off by a mean of 1.54 Å² (20.6%), and it misses the limits that were set beforehand (20% in values, 50% in their differences, and 85% of those with the right sign). Its mean signed error is -9.8%, and its largest is 3.71 Å². Its differences between related molecules are 38% off, and 10 of the 11 that are clearly not zero have the right sign. On those 13, BEB on G₀W₀'s levels is off by 22.7%, and misses the limits too. On 7 more (alcohols, oxides of nitrogen and C2H2), which are too few to judge, the two are off by 12.5% and 20.6%, or 16.1% and 19.5% with a rough value for SiMe4.", "The rates, and the cross sections away from the peak, aren't checked.", "On 240 measured photoelectron bands up to 20 eV, of 50 small closed-shell molecules with no metal (matched in order), G₀W₀ is off by a mean of 0.24 eV (1.6%) and at most 1.0 eV, which passes the limit of 3% that was set beforehand. On 58 measured first bands of closed shells, many with heavy atoms, G₀W₀ is off by a mean of 0.15 eV (1.3%) and at most 0.5 eV, which passes the limit of 3% that was set beforehand. Radicals' aren't checked.", "On 16 measured polarisabilities (of hydrides, halides, three metallocenes and OsO4), ωB97M-V is off by a mean of 0.31 Å³ (3.6%), which passes the limit of 6% that was set beforehand, as do its trends. It had no case like this one, so this counts as unchecked."], "vertical_ionisation_energy_eV": {"ωB97M-V": 6.52, "PBE0-D3(BJ)": 6.37, "r²SCAN-D4": 6.35, "B2GP-PLYP-D3(BJ)": 6.46, "CCSD(T)": 6.56}, "Hartree–Fock_orbitals_[binding_eV,kinetic_eV,electrons]": [[6.5, 21.7, 2, "moved to the ionisation energy"], [9.9, 35.7, 2], [11.8, 31.8, 2], [12.5, 29.9, 2], [12.9, 33.8, 2], [13.9, 36.2, 2], [14.1, 32.2, 2], [14.6, 30.8, 2], [15.4, 27.9, 4], [16.1, 27.2, 2], [17.3, 32.8, 2], [18.3, 28.1, 4], [20.9, 35.2, 2], [22.9, 37.9, 2], [25.0, 44.2, 2], [26.3, 121.5, 6], [26.4, 103.0, 4], [26.6, 67.3, 2], [28.3, 37.8, 2], [34.2, 46.0, 2], [95.8, 89.6, 6], [143.1, 59.8, 2], [305.8, 436.0, 10], [424.2, 601.9, 2]], "BEB_cross_section_Å²": {"8 eV": 0.701, "10 eV": 1.59, "12 eV": 2.56, "15 eV": 4.42, "20 eV": 8.3, "30 eV": 14.1, "50 eV": 19.0, "70 eV": 20.0, "100 eV": 19.4, "200 eV": 15.5, "500 eV": 9.18, "1000 eV": 5.61}, "its_peak": {"eV": 72, "Å²": 20.0}, "BEB_rate_coefficient_for_Maxwellian_electrons_m³_per_s": {"kT = 2 eV": {"value": 1.8e-15, "with_the_methods'_highest_and_lowest_ionisation_energies": [1.8e-15, 2.1e-15]}, "kT = 3 eV": {"value": 8.4e-15, "with_the_methods'_highest_and_lowest_ionisation_energies": [8.3e-15, 9.1e-15]}, "kT = 5 eV": {"value": 3.7e-14, "with_the_methods'_highest_and_lowest_ionisation_energies": [3.7e-14, 3.9e-14]}, "kT = 10 eV": {"value": 1.5e-13, "with_the_methods'_highest_and_lowest_ionisation_energies": [1.5e-13, 1.6e-13]}}, "on_G₀W₀'s_levels": {"G₀W₀_levels_[binding_eV,kinetic_eV,electrons,make-up]": [[6.6, 25.1, 2, "31% C 2p, 30% In 5s"], [9.0, 40.1, 2, "42% N 2p, 23% C 2p"], [11.1, 29.4, 2, "36% C 2p, 29% In 5s"], [11.6, 30.8, 2, "55% C 2p, 39% H 1s"], [11.9, 33.4, 2, "65% C 2p"], [12.9, 36.3, 2, "53% C 2p, 25% H 1s"], [13.1, 32.7, 2, "61% C 2p, 28% H 1s"], [13.7, 31.7, 2, "55% C 2p, 38% H 1s"], [14.4, 28.7, 4, "61% C 2p, 32% H 1s"], [14.9, 27.9, 2, "63% C 2p, 30% H 1s"], [15.9, 33.9, 2, "49% C 2p, 22% H 1s"], [16.7, 28.6, 4, "52% C 2p, 22% H 1s"], [18.6, 36.4, 2, "32% H 1s, 30% C 2p"], [20.2, 39.6, 2, "30% H 1s, 28% C 2s"], [21.9, 67.0, 2, "33% In 4d, 28% C 2s"], [22.8, 101.6, 2, "77% In 4d"], [22.8, 117.0, 8, "95% In 4d"], [23.5, 39.0, 2, "45% C 2s, 30% H 1s"], [24.5, 37.8, 2, "57% C 2s, 20% H 1s"], [29.1, 46.7, 2, "42% N 2s, 27% C 2s"], [83.5, 89.9, 6, "100% In 4p", "DFT's"], [126.7, 60.5, 2, "100% In 4s", "DFT's"], [279.8, 435.5, 10, "99% C 1s", "DFT's"], [393.0, 601.4, 2, "100% N 1s", "DFT's"]], "BEB_cross_section_Å²": {"8 eV": 0.62, "10 eV": 1.56, "12 eV": 2.64, "15 eV": 5.01, "20 eV": 9.58, "30 eV": 16.2, "50 eV": 21.5, "70 eV": 22.5, "100 eV": 21.7, "200 eV": 17.2, "500 eV": 10.2, "1000 eV": 6.2}, "its_peak": {"eV": 70, "Å²": 22.5}, "BEB_rate_coefficient_for_Maxwellian_electrons_m³_per_s": {"kT = 2 eV": 1.8e-15, "kT = 3 eV": 9e-15, "kT = 5 eV": 4.1e-14, "kT = 10 eV": 1.8e-13}, "agreement": "Its first level, at 6.55 eV, is 1% above ωB97M-V's vertical ionisation energy without its spin–orbit shift. Its peak is 12% above that on Hartree–Fock's levels, and its rate at kT = 3 eV is 6% above theirs."}, "in_ωB97M-V": {"dipole_moment_D": 3.21, "mean_polarisability_Å³": 18.6}, "atoms_in_ωB97X-D3(BJ)_Å": "In 0.000 0.000 0.000; C 1.504 1.515 -0.720; C 1.798 2.575 0.347; C 0.522 3.013 1.066; N -0.193 1.879 1.677; C -1.569 2.226 2.021; C 0.512 1.347 2.841; H 1.040 2.000 -1.603; H 2.438 1.056 -1.089; H 2.520 2.188 1.087; H 2.271 3.488 -0.063; H 0.728 3.789 1.831; H -0.163 3.461 0.326; H -2.105 2.558 1.120; H -1.614 3.037 2.775; H -2.085 1.342 2.422; H 1.516 1.001 2.555; H 0.622 2.108 3.639; H -0.042 0.487 3.245", "run_times": ["ωB97X-D3(BJ) relaxations of a neutral species, with its vibrations, and its single points in four functionals and with spin–orbit coupling, and its ions at that structure, its Hartree–Fock orbitals and its dipole in small fields, in PySCF (19 atoms): 589 s on 8 vCPUs (AMD EPYC).", "ωB97X-D3(BJ) single points of a neutral and its cation, with the neutral's Hartree–Fock orbitals and G0W0 levels, in PySCF (19 atoms): 114 s on 8 vCPUs (AMD EPYC)."]}